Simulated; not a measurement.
{"formula": "MgAl2TeO6", "space_group": "C2/c", "property": "electric field gradients and quadrupole couplings", "method": {"name": "r²SCAN", "program": "dft", "known_error": "In our tests on 74 crystals, 83 quadrupole couplings of various elements lay typically 10% from the measured ones, and within 25% four times in five, though small ones can be far off."}, "notes": ["The gradients are for atoms at rest. Vzz is the tensor's principal value of largest size. A coupling is the size of eQVzz/h, for the isotope's tabulated quadrupole moment Q (Stone, IAEA, INDC(NDS)-0833, 2021). A site's number counts its element's sites in the structure's order.", "Spin–orbit coupling is left out, which can move the gradients at and beside Te. In our tests it moved some heavy elements' by next to nothing, and Bi's in Bi₂Se₃ by over half.", "The remaining notes are on the crystal's structure and ground state.", "The gap in r²SCAN is typically 20 to 30% too narrow, by our tests."], "caution": "Some of these results are doubtful; see the notes after them.", "structure": {"cell": {"a": 10.083, "b": 8.618, "c": 5.475, "beta": 104.35}, "sites": [["Mg", "4e", 0, 0.0938, 0.25], ["Al", "8f", 0.2089, 0.405, 0.2597], ["Te", "4e", 0, 0.7186, 0.25], ["O", "8f", 0.1047, 0.1087, 0.6469], ["O", "8f", 0.1198, 0.2398, 0.1125], ["O", "8f", 0.1653, 0.4454, 0.54]], "relaxed_in": "r²SCAN", "starting_structure": "a calculated one from the Alexandria database"}, "values": {"sites": {"Mg": {"Vzz_1e21_V_per_m2": 1.42, "asymmetry": 0.58, "isotope": "25Mg", "quadrupole_coupling_size_MHz": 6.84, "highest_NQR_line_MHz": 1.94}, "Al": {"Vzz_1e21_V_per_m2": 1.79, "asymmetry": 0.95, "Vzz_axis": "at 64° to its shortest bond (to O)", "isotope": "27Al", "quadrupole_coupling_size_MHz": 6.36, "highest_NQR_line_MHz": 1.69}, "Te": {"Vzz_1e21_V_per_m2": -32.8, "asymmetry": 0.62}, "O1": {"Vzz_1e21_V_per_m2": 8.49, "asymmetry": 0.46, "isotope": "17O", "quadrupole_coupling_size_MHz": 5.25, "highest_NQR_line_MHz": 1.52}, "O2": {"Vzz_1e21_V_per_m2": 6.11, "asymmetry": 0.57, "isotope": "17O", "quadrupole_coupling_size_MHz": 3.78, "highest_NQR_line_MHz": 1.07}, "O3": {"Vzz_1e21_V_per_m2": -3.67, "asymmetry": 0.44, "isotope": "17O", "quadrupole_coupling_size_MHz": 2.27, "highest_NQR_line_MHz": 0.658}}}, "ground_state": {"method": "r²SCAN", "program": "dft", "energy_above_hull_meV_per_atom": 72, "magnetic_order": "none"}, "notes_on_the_results": {"notes": ["By Löwdin's projections, Al's p orbital along the axis of Vzz holds 0.42 electrons, and the two across it 0.41 each on average. These counts move charge from anions to cations, so they compare only between sites with like neighbours, and to about 0.03 electron. In our tests an imbalance of under 0.2 electron followed the gradient poorly.", "Where the asymmetry is near 1, Vzz's sign and axis say little."]}, "run_times": {"this_property": ["r²SCAN single point with electric field gradients (20 atoms, 180 k-points): 8 s on 16 vCPUs (AMD EPYC).", "r²SCAN single point (20 atoms, 180 k-points): 12 s on 16 vCPUs (AMD EPYC).", "Together these used 5.3 vCPU-minutes."]}}